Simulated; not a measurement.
{"formula": "RbCuZrSe3", "space_group": "Cmcm", "property": "an insulator's quasiparticle gap, as photoemission measures it", "method": {"name": "G₀W₀, starting from the crystal as relaxed in r²SCAN+rVV10", "program": "dft", "settings": {"start": "r²SCAN"}, "as_run": ["G₀W₀ from r²SCAN, by the DFT code, on the structure that r²SCAN+rVV10 relaxed in the DFT code, with the screening's full dependence on frequency and without spin–orbit coupling or phonons."], "by_quantity": ["band gap, least direct gap: G₀W₀ from r²SCAN"], "in_general": "One step of many-body perturbation theory corrects a starting functional's band edges for screened exchange and correlation. Excitons, phonons and spin–orbit coupling, which usually lower absorption edges, are left out. Started from r²SCAN it averaged 0.1 eV above 24 simple solids' measured gaps, and started from HSE06 0.3, scattering by 0.2. Those tests extrapolated the basis, where this calculation takes the DFT code's correction for it, and their errors needn't hold where compact d or f levels form a band edge. The DFT code calculates the quasiparticle levels. Our own scripts extrapolate them in k-points, apply the DFT code's correction for the incomplete basis, interpolate the corrections onto the crystal's denser bands, and for heavy atoms may estimate spin–orbit coupling from its effect in r²SCAN."}, "notes": ["G₀W₀ from r²SCAN, by the DFT code, on the structure that r²SCAN+rVV10 relaxed in the DFT code, with the screening's full dependence on frequency and without spin–orbit coupling or phonons."], "caution": "Some of these results are doubtful; see the notes after them.", "values": {"band_gap_by_G₀W₀_from_r²SCAN_in_eV": 1.16, "least_direct_gap_by_G₀W₀_from_r²SCAN_in_eV": 1.16, "excess_of_the_least_direct_gap_over_the_band_gap_by_G₀W₀_from_r²SCAN_in_eV": 0}, "structure": {"cell": {"a": 3.891, "b": 15.067, "c": 10.187}, "sites": [["Rb", "4c", 0, 0.2543, 0.25], ["Cu", "4c", 0, 0.5346, 0.25], ["Zr", "4a", 0, 0, 0], ["Se", "4c", 0, 0.9374, 0.25], ["Se", "8f", 0, 0.3791, 0.5518]], "relaxed_in": "r²SCAN+rVV10", "starting_structure": "a calculated one from the Alexandria database"}, "notes_on_the_results": {"notes": ["Band gap by G₀W₀: 1.16 eV, direct, at Γ. Other k-points, in another valley or along a flat band, lie so near an edge in energy that whether the gap is direct is too close to tell. Taken at face value, the valence band is 0.04 eV lower at a point near k = (0, 0.67, 0) than at Γ, and the conduction band is 0.01 eV higher at the zone-boundary point k = (0, 1, 0) than at Γ. Here k is in the reciprocal axes of the conventional cell.", "In r²SCAN without rVV10, G₀W₀'s two edge states lie 0.49 eV apart. With bare exact exchange in place of r²SCAN's exchange and correlation they would lie 8.6 eV apart, so screening takes back 7.4 eV. The quasiparticles' weights Z are 0.71 at the top and 0.73 at the bottom.", "Convergence: 48 k-points, with the screening and the empty bands cut off at 100 eV, give an unconverged 0.85 eV between the final edge states. Extrapolating the mesh, from 24 and 48 points, changes that by +0.02 eV. The DFT code's own correction for the incomplete basis, taken from two further runs on that finer mesh, one without it and one with it and with the program's own choice of bands and screening cutoff, changes those states' separation by +0.29 eV. The numerical error is about ±0.25 eV, mostly from the basis. That error's share from the basis isn't measured for this crystal, but is taken as 40% of the correction, and at least 0.25 eV.", "The compact d levels of Cu converge very slowly with the basis in GW, so where they form a band edge, the gap rests on the DFT code's correction for that basis, and may be off by a few tenths of an eV. Spin–orbit coupling narrows r²SCAN's gap by 0.03 eV."], "on_the_method": {"caveats": ["The compact d levels of Cu converge very slowly with the basis in GW, so where they form a band edge, the gap rests on the DFT code's correction for that basis, and may be off by a few tenths of an eV.", "The numerical error is about ±0.25 eV, mostly from the basis. That error's share from the basis isn't measured for this crystal, but is taken as 40% of the correction, and at least 0.25 eV."], "uncertainty_of_the_calculation": {"band gap": "0.25 eV"}}}, "run_times": {"this_calculation": ["G₀W₀@r²SCAN quasiparticle energies with their ground state, 2 runs (12 atoms, 766 bands, 100 eV screening cutoff): 19 s (24 k-points) and 33 s (48 k-points) on 16 vCPUs (AMD EPYC).", "G₀W₀@r²SCAN quasiparticle energies without the basis correction, with their ground state (12 atoms, 48 k-points, 766 bands, 100 eV screening cutoff): 69 s on 16 vCPUs (Intel Xeon).", "G₀W₀@r²SCAN quasiparticle energies with the basis correction, with their ground state (12 atoms, 48 k-points, 482 bands, 100 eV screening cutoff): 62 s on 16 vCPUs (Intel Xeon).", "r²SCAN+rVV10 single point with band energies (12 atoms, 80 k-points, bands at 11 k-points): 19 s on 4 vCPUs (Intel Xeon).", "r²SCAN single point, 2 runs (12 atoms): 22 s (48 k-points) and 30 s (144 k-points) on 4 vCPUs (Intel Xeon).", "r²SCAN single point with band energies (12 atoms, 80 k-points, bands at 99 k-points): 20 s on 16 vCPUs (AMD EPYC).", "r²SCAN single point with band energies (12 atoms, 80 k-points, bands at 8 k-points): 15 s on 4 vCPUs (Intel Xeon).", "r²SCAN+SOC single point with band energies (12 atoms, 81 k-points, with a search for the band edges over many further k-points): 15 s on 16 vCPUs (AMD EPYC).", "Together these used 64 vCPU-minutes."]}}